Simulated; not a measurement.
{"series": "Knocking atoms off bare Ru(10-10), then modified (added O: 2 in the cell, or 2.2 per nm²), along the normal", "what_changes": "the kicked atoms", "about": "These values are gathered from the members' own records, and the series may have further members that aren't given here. A pair of members is compared in the methods that have both. The methods disagree on it if two put it in opposite orders, each by more than any stated margin, and it's otherwise too close to tell if one is within that margin. Signs are counted likewise. A percentage is null where the mean size is within the margin. Agreement between methods doesn't show that they're right.", "quantities": [{"quantity": "the least kick that takes it off, in eV", "methods_and_checks": ["Molecular dynamics in r²SCAN in VASP, on few k-points, with each threshold found to within 3%. Where surfaces are compared, each has one site, chosen for its few bonds to the host, and beside a foreign atom if any is. It needn't be the easiest site. A group's atoms all get the same velocity, and the threshold for a recoil of just one of them could be quite different. A sample was searched again in other functionals. Three thresholds in r²SCAN were checked against electron-beam damage. A threshold's largest part is the energy to free an atom, which was checked by 24 elements' cohesive energies, without zero-point or spin–orbit terms. In r²SCAN those are a mean of 0.36 eV (6%) off, and the differences between elements 0.51 eV (25%), of which 94% have the right sign. The three thresholds meet the marks that were set beforehand, but those differences miss theirs, of 20%, so a comparison between elemental solids is rough."], "members": [{"member": "O from atom 64, with 3 bonds to Ru", "note": "Its own record lists doubts.", "r²SCAN": 6.15}, {"member": "Ru from atom 57, with 9 bonds to O and Ru", "note": "It probably has to squeeze past another atom. Its own record lists doubts.", "r²SCAN": 8.92}]}, {"quantity": "the frozen removal energy, in eV", "methods_and_checks": ["In VASP, on few k-points. The energy to take the kicked atoms far away with every atom frozen, theirs and the slab's, as single points on the r²SCAN structure. The slab and the free atoms are each neutral, and each the lowest that a few starting spins led to. The other methods start from r²SCAN's electronic states, and only rVV10 has long-range dispersion. Nothing relaxes, so it's more than a desorption energy. It can't be measured."], "members": [{"member": "O from atom 64, with 3 bonds to Ru", "note": "Its own record lists doubts.", "r²SCAN": 5.65, "r²SCAN+rVV10": 5.76, "PBEsol": 6.52, "RPBE": 5.42}, {"member": "Ru from atom 57, with 9 bonds to O and Ru", "note": "Its own record lists doubts.", "r²SCAN": 7.84, "r²SCAN+rVV10": 8.25, "PBEsol": 9.59, "RPBE": 7.25}], "agreement": {"margin": 0.1, "all methods": {"on_each_member's_sign": {"agree": 2, "disagree": 0}, "on_each_pair's_order": {"agree": 1, "disagree": 0}}, "r²SCAN+rVV10 against r²SCAN": {"on_each_member's_sign": {"agree": 2, "disagree": 0}, "on_each_pair's_order": {"agree": 1, "disagree": 0}, "mean_difference": 0.26, "mean_absolute_difference_as_percent_of_the_mean_size": 3.9, "mean_absolute_difference_in_changes_between_members_as_percent_of_their_mean_size": 13.7}, "PBEsol against r²SCAN": {"on_each_member's_sign": {"agree": 2, "disagree": 0}, "on_each_pair's_order": {"agree": 1, "disagree": 0}, "mean_difference": 1.31, "mean_absolute_difference_as_percent_of_the_mean_size": 19.4, "mean_absolute_difference_in_changes_between_members_as_percent_of_their_mean_size": 40.2}, "RPBE against r²SCAN": {"on_each_member's_sign": {"agree": 2, "disagree": 0}, "on_each_pair's_order": {"agree": 1, "disagree": 0}, "mean_difference": -0.41, "mean_absolute_difference_as_percent_of_the_mean_size": 6.1, "mean_absolute_difference_in_changes_between_members_as_percent_of_their_mean_size": 16.4}}}]}